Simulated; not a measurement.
{"formula": "Sr", "space_group": "Fm-3m", "property": "the elastic constants, and the bulk, shear and Young's moduli", "method": {"name": "small strains, starting from the crystal as relaxed in PBE+D3", "program": "our DFT code", "run_in": "PBE+D3", "as_run": ["Our DFT code strained the relaxed crystal, in PBE+D3."], "in_general": "The cell is strained slightly along each independent direction, its atoms are relaxed, and the elastic constants are read from the stresses, in the ground state's own method and magnetic order. The moduli are Hill's means for a dense polycrystal at 0 K. They say how a perfect crystal gives at first, and nothing of when it yields or breaks. Our DFT code, VASP or ABINIT gives the forces and stresses, and our own scripts fit the constants to them. Outside our DFT code they also relax the atoms, and they correct VASP's stress for its cutoff."}, "notes": ["Our DFT code strained the relaxed crystal, in PBE+D3."], "caution": "Some of these results are doubtful; see the notes after them.", "structure": {"cell": {"a": 5.929}, "sites": [["Sr", "4a", 0, 0, 0]], "relaxed_in": "PBE+D3", "starting_structure": "a measured one from the Crystallography Open Database"}, "values": {"bulk_modulus_in_GPa": 13, "shear_modulus_in_GPa": 7, "Young's_modulus_in_GPa": 18}, "notes_on_the_results": {"notes": ["Elastic constants in GPa (atoms relaxed under strains of about 2%): C₁₁ = 15.2, C₁₂ = 11.2, C₄₄ = 15.5.", "A polycrystal, by Hill's mean: bulk modulus 12.5 GPa, shear modulus 7.2 GPa, Young's modulus 18.0 GPa, Poisson's ratio 0.26. The crystal is so anisotropic that the mean is only a rough guide, since Reuss's and Voigt's bounds put the shear modulus between 4.2 and 10.1 GPa."]}, "run_times": {"this_calculation": ["Our DFT code, PBE+D3 relaxation in a fixed cell for the elastic constants, 2 runs (1 atom, 20×20×20 k-mesh, 1 step): 6 s each on 4 vCPUs (AMD EPYC)."]}}